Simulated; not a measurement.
{"film": "Ru", "face": "Ru(10-15)", "precursor": "Ru(cymene)(chd)", "co_reactants": ["O2"], "abbreviations": {"cymene": "p-cymene, C10H14", "chd": "1,3-cyclohexadiene, C6H8", "C6H6": "benzene, C6H6"}, "about": "A calculated cycle of thermal atomic layer deposition (ALD), in growth on one face of the film itself, so it says nothing of nucleation on another material. Its values are calculated, and use a measurement only where they say so. The precursor and the process may never have been tried, and volatility wasn't calculated. * marks an adsorbed species, (g) a gas and (s) a solid. Formulas show which atoms are joined, and no multiple bonds.", "caveat": "In rev-vdW-DF2's tests of this slab with Cl, CO and an adatom, a finer k-mesh than the energies' moved an energy of adsorption by up to 0.01 eV (0.6%), a wider cell (where the site was the same) by 0.01 eV (0.6%), and more held layers by 0.13 eV (7.0%), where the percentages are of those energies' mean size.", "series": ["Thermal ALD on Ru(10-15) with O2, in which the metal's precursor changes", "Thermal ALD on Ru(10-15) from Ru(cymene)(chd), in which the co-reactant changes", "Thermal ALD from Ru(cymene)(chd) and O2, in which the film or its face changes"], "conditions": "Ru(cymene)(chd) at 10 Pa for 2 s, then O2 at 100 Pa for 10 s, each followed by 5 s in vacuum.", "method": {"slab": "The slab was cut from the crystal at rev-vdW-DF2's lattice (a = 2.711, c = 4.276 Å), and is 7.2 Å thick, with its lowest 50% of atoms held. It has narrow (0001) terraces, between steps of both close-packed sorts.", "dft": "Plane-wave PAW DFT in our DFT code. Each adsorbed fragment and each step was calculated alone on a slab about 11 to 14 Å wide. Learned potentials proposed poses and paths, and rev-vdW-DF2 gave the structures and the adsorbates' harmonic vibrations. r²SCAN+rVV10, optB88-vdW and RPBE are single points on those. optB88-vdW is close kin to rev-vdW-DF2, so their agreement shows little. RPBE has no dispersion, and can leave a molecule unbound on those structures, which acts as a false barrier to its landing, so its kinetics means little for bulky precursors.", "network": "The steps were listed by rule: the loss of each ligand, the scissions of small fragments, chosen transfers of H and of ligands, and the ways to volatile products. A step outside that list may be faster. A metal complex or silane that any of our cycles doses is taken only in the pose in which it lands, even where a step makes it on the face. Some have a form that is lower by 0.2 to about 2 eV, so such a step can be far too slow. A larger ligand breaks down only by the one or two routes that a rough search with the learned potential PET-MAD found easiest, and takes H in one order. That choice matters: for one Ru precursor, adding other cycles' carbon fragments cut the growth 7 to 600 times, and the precursor's own deposition thousands of times.", "rates": "Harmonic transition-state theory, on the adsorbates' own modes less a saddle's lowest, with those under 50 cm⁻¹ raised to that, and ideal gases with their full entropy. There's no tunnelling, and equivalent paths count once. Diffusion and a molecule's landing in its adsorbed state are assumed to have no barrier. An atom joins or leaves a solid, with no barrier, as a bare adatom. On a flat face a lone one usually lies well above the solid, so the last ligand may leave more easily at a real step or island. A metal atom can also do so with one of the face's O, as at a kink, and in a further run with one halogen. Either can give etching, which may or may not be real. Where DFT's layers of a compound film's own elements, or of Al or Zn, gather into islands, atoms also pass straight between those and the solids, which can speed etching as well as growth, though a step's values are a lone adatom's. Other atoms first have to leave theirs.", "simulation": "Our own mean-field rate equations, with 15 sites a nm² and nothing fitted to measurements, ran from the clean face for up to 100 cycles. Residues can go on building up for thousands, so even a growth that isn't marked as still changing may later fall, or stop. By-products never return, one with a metal, Si or B but no C or H leaves no faster than its vapour pressure in that functional allows (where it isn't also a reactant, and the calculated solids and 100 Pa of O2 can make it up; RPBE's is often many powers of ten above the others', and can give false etching), and the face keeps its structure. In a cycle, residues stay on top and block the face, and a solid that their chemical potentials favour is only noted. The precursor was also run by itself, on the steps that all its cycles on this face share, and once more with its metal's carbides, nitrides, oxides and phosphides free to grow and one atomic layer of the film within reach. Any carbon of its own can also become graphite, with no barrier, in a third such run, and in no other. In those three its own O, and its N except on a nitride, are crowded as its other fragments are. No other solid has a surface of its own, so the model can miss the growth of an oxide that ends a real window. The cycles ended sooner only where they repeated exactly, or were very slow to integrate. Any others are marked as still changing if their deposit varied by over 5% plus 0.005 atoms a nm² in the last 30, unless they swing. A swing's mean can depend on the time steps. Bare foreign adatoms that are under 1e-20 a site name no solid, unless the face also holds islands of them, or bare carbon chains.", "crowding": "A fragment's binding weakens as in DFT's layers of it, or of one with the same two or more atoms other than H, and steeply beyond the densest, which a small cell can make too sharp for a large ligand. Any other, and NH3, is raised by the layer's spreading pressure times its van der Waals footprint, and if it's volatile by at most its binding. Any attraction in DFT's layers is left out, unless single atoms gather into islands. A gas with a calculated vapour pressure counts as volatile above 1e-4 Pa, a sharp switch that can itself start or stop the growth. Only this cycle's own layers lend their curves, so another cycle on this face may crowd the same fragment differently. A molecule that may lie on top of the layer takes almost no room, so one that evaporates slowly can pile up past a layer. A metal complex's saddle is raised as its reactants are, and any other by the mean of its two sides. There are no hydrogen bonds between unlike species, so NH3 and H2O are hindered too much. In 5678 of our rev-vdW-DF2 calculations of a fragment or a saddle in a layer of another, made after this rule was chosen, the mean rise was 0.52 eV, and 0.80 eV by this rule, whose mean error was 0.50 eV (77% of the rises' mean size). 40% of those layers were of O, CO, Cl or F, and 75% on pure metals. A full layer can jam, since a step's products need their whole size in it, which can give a false lack of growth. Growth can be very sensitive to those sizes: making one residue 7% smaller cut one cycle's a hundredfold, and giving fragments that differ only in H their own sizes, in place of one, moved some onsets by over 200 K, in several functionals alike. The model also assumes that H crowds only H, that bare metal atoms crowd only each other, that a co-reactant's own O, N, halogen, Si, B, Al or Zn species crowd only each other (but for O beside a halide or oxide precursor), and that all the rest crowd each other. In DFT's layers those groups do crowd each other. The assumption stands in for a real layer's defects and for reactions on top of it, so the groups' amounts can add up to more than a real face holds. One further run has a single group. Where a layer was calculated in two cells, and its lone fragment binds more strongly in the wider one than in the narrower, that gain is left out, as is any smaller repulsion. Here an adsorbed metal atom with two or more O and nothing else is crowded as those O are, since by its footprint it would take the place of a layer of O. DFT's few cells of such oxides among O crowd them less than that, so their escape may be underestimated."}, "checks_against_measurements": ["This model missed our pass mark against published processes (70% of each outcome right, and temperatures within 50 K, better than guessing their median and 75% in order). So did an earlier version, whose cases guided its changes. It ran at its own doses, on flat faces, and is fitted to no case, but wasn't built blind to any. Growth counted, self-limited or not, at any temperature that the paper tried, unless one foreign solid stayed favoured. The figures are rev-vdW-DF2's. Its new cases are too few for a pass. Of 6 processes that grew the metal, it grew it in 3, but all of those are just old cases with one more dose. In 6 that grew an oxide or a nitride, it grew no metal, but nothing else either. For 7 precursors, its temperatures of decomposition were a mean 219 K from the published ones (42% of the absolute temperature; +162 K with its sign), or 120 K (23%; +40 K) if their carbon can become graphite, against 85 K for guessing their median. Many of the published ones are only upper bounds, and one is disputed. On the old cases, which are no test of the changes, it grew the metal in 19 of the 24 that did (RPBE in 4, and rev-vdW-DF2 in 2 if every adsorbate crowds every other), and wrongly in 3 of the 11 that didn't. It was off by 78 K (16%; +58 K) in 18 lowest reported temperatures of growth, against 47 K for guessing, and by 267 K (50%; +255 K) in 8 of decomposition, or 126 K (24%; +37 K) with graphite, against 86 K. Temperatures outside 50 to 650 °C count as those ends, and without graphite 9 of the 15 precursors didn't decompose below 650 °C. Most of the processes that grew the metal burn the ligands of Ru, Rh or Ir, and none confirms the model's growth from a chloride, or of a silicide or an aluminide.", "Against the tabulated enthalpies of 26 whole reactions of 12 precursors (halides, carbonyls and RuO₄), for each molecule of precursor, the mean absolute error was 1.57 eV (47% of the mean size) in rev-vdW-DF2, 1.59 (47%) in r²SCAN+rVV10, 1.94 (57%) in optB88-vdW and 1.76 (52%) in RPBE. Every one was too far uphill in every method, so the methods' spread doesn't show this error. VASP repeated three of them in all but RPBE, and was a further 0.05 to 0.36 eV uphill (2% to 13% of the error). In rev-vdW-DF2, 93 differences between them of over 0.3 eV (5.1 on average) were 15% off, and 95% had the right sign. So rev-vdW-DF2 missed our pass mark (0.5 eV and 15%). For 3 that burn two precursors' ligands, the mean absolute error was 5.53 eV (8.9% of the mean size) in rev-vdW-DF2, 4.46 (7.1%) in r²SCAN+rVV10, 5.67 (9.1%) in optB88-vdW and 4.88 (7.8%) in RPBE. So rev-vdW-DF2 missed our pass mark (the same).", "Against 15 barriers of small molecules on Ru, Rh, Ir and NiAl, derived from measurements (three are those of functionals that match molecular beams, one of them RPBE), the mean absolute error was 0.41 eV (46% of the mean size) in rev-vdW-DF2, 0.50 (55%) in r²SCAN+rVV10, 0.35 (39%) in optB88-vdW and 0.16 (18%) in RPBE. On average rev-vdW-DF2 put the 7 from the gas 0.56 eV (77%) too low, the 5 splittings on the surface 0.29 eV (31%) too low and the 3 recombinations 0.28 eV (22%) too high. In rev-vdW-DF2, 29 differences between them of over 0.2 eV (0.87 on average) were 58% off, and 86% had the right sign. So rev-vdW-DF2 missed our pass mark (0.2 eV and 25%, with differences under 50% off and 85% right in sign). RPBE met it. Trends between faces are barely tested. No measured case had a halogen, a precursor or a large ligand, or was on Mo or a silicide.", "Against 9 binding energies of H, O and small molecules on Ru, Rh and Ir, derived from measurements, the mean absolute error was 0.33 eV (29% of the mean size) in rev-vdW-DF2, 0.49 (43%) in r²SCAN+rVV10, 0.33 (29%) in optB88-vdW and 0.29 (25%) in RPBE. In rev-vdW-DF2, all of them were too strong. RPBE's error is mostly that of NH₃ and two alkanes, which it binds too weakly or not at all. In rev-vdW-DF2, 7 differences between them of over 0.2 eV (0.61 on average) were 25% off, and 100% had the right sign. So rev-vdW-DF2 missed our pass mark (0.2 eV and 25%, with differences under 50% off and 85% right in sign). Trends between faces are barely tested. No measured case had a halogen, a precursor or a large ligand, or was on Mo or a compound."], "this_network": {"fragments": 134, "steps": {"with a saddle": 226, "with an estimated top": 3}, "layers": 12}, "how_steps_are_given": "All are for the bare face, and count from reactants that lie apart, so crowding changes them. A rate is the constant times each reactant's coverage, and a landing's is for one site at its dose's pressure. The bonds and the prefactor are rev-vdW-DF2's, and the prefactor goes with the electronic barrier at 300 °C. The lists of fastest steps rank only scissions, chosen transfers and desorption, and not additions or most other reverse steps, which may be faster.", "cycle": {"simulation": "rev-vdW-DF2's at 350 °C", "outcome": "growth; the deposit rises steeply with a longer dose of Ru(cymene)(chd), to several layers", "its mean cycle's balance for each Ru atom, to two figures, without traces but with side reactions, which an endless supply of gas can make huge": "Ru(cymene)(chd)(g) + 4 O2(g) → Ru(s) + 0.73 cymene(g) + 0.77 C6H6(g) + 3.4 CO2(g) + 0.54 CO(g) + 2.9 H2(g) + 0.63 H2O(g)", "route": "One closed route along that cycle's net flows, for one unit of Ru. Others run beside it, so its net reaction needn't be the balance. On balance this route takes up no O2.", "net": {"reaction": "Ru(cymene)(chd)(g) → Ru(s) + cymene(g) + C6H6(g) + H2(g)", "electronic energy, and free energy at 200, 300 and 400 °C with each gas at 1 bar, in eV": {"rev-vdW-DF2": [-0.9, -2.62, -2.93, -3.24], "r²SCAN+rVV10": [-0.75, -2.47, -2.78, -3.09], "optB88-vdW": [-1.01, -2.74, -3.05, -3.36], "RPBE": [-1.35, -3.07, -3.38, -3.69]}, "agreement": "The functionals agree on the sign at 300 °C, where they differ by up to 0.60 eV, or 20% of its mean size.", "by_other_methods": {"about": "Enthalpy at 298 K, partly from measurement. The gases and the solid's free atoms are in each method, in Gaussians, with rev-vdW-DF2's vibrations. It has no spin–orbit coupling, whose lowering of a heavy atom would put deposition further downhill. No rate or simulation uses it. Against the tabulated enthalpies of 12 reductions of gaseous halides and oxides by H₂, the mean absolute error was 0.46 eV (20% of the mean size) in ωB97M-V, 0.55 (23%) in ωB97M(2) and 0.35 (15%) in CCSD(T). So ωB97M-V missed our pass mark (0.5 eV and 15%). On the 26 reactions by which the slabs' methods were checked, the mean absolute error was 0.72 eV (21% of the mean size) in ωB97M-V, 0.85 (25%) in ωB97M(2) and 0.32 (9.4%) in CCSD(T). On the 3 that burn ligands, the mean absolute error was 1.68 eV (2.7% of the mean size) in ωB97M-V, 1.68 (2.7%) in ωB97M(2) and 0.32 (2.1%) in CCSD(T) (on the 1 that gave a value). No scored case had Rh or Ir.", "enthalpy_at_25_°C_eV": {"CCSD(T)": -0.64, "ωB97M-V": -1.27, "ωB97M(2)": -0.3}}}, "doses": [{"dose": "Ru(cymene)(chd)", "sum": "Ru(cymene)(chd)(g) → Ru(s) + cymene(g) + C6H6(g) + H2(g)", "steps": [{"step": "Ru(cymene)(chd)(g) → Ru(cymene)(chd)*", "rev-vdW-DF2": [-5.67, 0.0, 3.7, 3.6, 3.6], "r²SCAN+rVV10": [-6.4, 0.0, 3.7, 3.6, 3.6], "optB88-vdW": [-5.51, 0.0, 3.7, 3.6, 3.6], "RPBE": [-2.05, 0.0, 3.7, 3.6, 3.6]}, {"step": "Ru(cymene)(chd)* → Ru(cyclo[CH2CHCHCHCHCH])(cymene)* + H*", "rev-vdW-DF2": [-0.57, 0.08, 13.0, 13.0, 13.0], "r²SCAN+rVV10": [-0.65, 0.05, 13.0, 13.1, 13.1], "optB88-vdW": [-0.54, 0.15, 12.3, 12.4, 12.4], "RPBE": [-0.55, 0.2, 11.8, 11.9, 12.1], "bonds_at_the_saddle": "C–H 1.37 Å", "log10_prefactor": 13.7}, {"step": "Ru(cyclo[CH2CHCHCHCHCH])(cymene)* → Ru(cymene)* + cyclo[CH2CHCHCHCHCH]*", "rev-vdW-DF2": [-0.61, 0.38, 8.8, 9.5, 10.1], "r²SCAN+rVV10": [-0.73, 0.43, 8.2, 9.0, 9.7], "optB88-vdW": [-0.62, 0.3, 9.6, 10.2, 10.6], "RPBE": [-0.77, 0.23, 10.4, 10.8, 11.2], "bonds_at_the_saddle": "Ru–C 3.14 Å", "log10_prefactor": 12.9}, {"step": "cyclo[CH2CHCHCHCHCH]* → C6H6* + H*", "rev-vdW-DF2": [-0.55, 0.32, 10.6, 10.9, 11.2], "r²SCAN+rVV10": [-0.59, 0.34, 10.3, 10.7, 11.0], "optB88-vdW": [-0.48, 0.42, 9.5, 10.0, 10.5], "RPBE": [-0.33, 0.55, 8.1, 8.9, 9.5], "bonds_at_the_saddle": "C–H 1.42 Å", "log10_prefactor": 13.7}, {"step": "C6H6* → C6H6(g)", "rev-vdW-DF2": [2.53, 2.53, -10.4, -5.7, -2.5], "r²SCAN+rVV10": [2.88, 2.88, -14.1, -8.8, -5.1], "optB88-vdW": [2.37, 2.37, -8.6, -4.2, -1.2], "RPBE": [0.93, 0.93, 6.7, 8.4, 9.5], "log10_prefactor": 16.6}, {"step": "2 H* → H2*, with no saddle by assumption", "note": "Many starts of H2* fell apart as they relaxed on the learned potential PET-MAD, so the simulation lets it split and rejoin with no saddle, beside any path that has one. DFT didn't test that.", "reaction_energy_eV": {"rev-vdW-DF2": 0.68, "r²SCAN+rVV10": 0.75, "optB88-vdW": 0.67, "RPBE": 0.64}}, {"step": "H2* → H2(g)", "rev-vdW-DF2": [0.61, 0.61, 7.9, 9.0, 9.7], "r²SCAN+rVV10": [0.76, 0.76, 6.3, 7.6, 8.5], "optB88-vdW": [0.55, 0.55, 8.5, 9.5, 10.1], "RPBE": [0.41, 0.41, 10.0, 10.7, 11.1], "log10_prefactor": 14.3}, {"step": "RuO(cymene)* → RuO* + cymene*", "rev-vdW-DF2": [-0.39, 0.15, 10.5, 10.9, 11.1], "r²SCAN+rVV10": [-0.48, 0.19, 10.1, 10.5, 10.8], "optB88-vdW": [-0.41, 0.12, 10.9, 11.2, 11.4], "RPBE": [-0.44, 0.01, 12.0, 12.1, 12.2], "bonds_at_the_saddle": "Ru–C 3.31 Å", "log10_prefactor": 12.2}, {"step": "cymene* → cymene(g)", "rev-vdW-DF2": [2.9, 2.9, -11.4, -6.0, -2.2], "r²SCAN+rVV10": [3.42, 3.42, -16.9, -10.5, -6.1], "optB88-vdW": [2.76, 2.76, -9.9, -4.7, -1.2], "RPBE": [0.64, 0.64, 12.7, 13.1, 13.1], "log10_prefactor": 19.5}, {"step": "RuO* → Ru(s) + O*, as at a kink, with no saddle by assumption", "reaction_energy_eV": {"rev-vdW-DF2": -0.44, "r²SCAN+rVV10": -0.44, "optB88-vdW": -0.43, "RPBE": -0.41}}, {"step": "Ru(cymene)* + O* → RuO(cymene)*", "rev-vdW-DF2": [0.61, 1.5, 3.6, 5.0], "r²SCAN+rVV10": [0.74, 1.28, -0.3, 2.1, 3.7], "optB88-vdW": [0.64, 1.07, 1.9, 3.9, 5.3], "RPBE": [0.58, 1.03, 2.3, 4.3, 5.6], "bonds_at_the_saddle": "Ru–O 2.33 Å", "log10_prefactor": 13.3}]}]}, "competing_reactions": {"fastest_steps_of_each_reactant_and_ligand": {"Ru(cymene)(chd)*": [{"step": "Ru(cymene)(chd)* → Ru(cyclo[CH2CHCHCHCHCH])(cymene)* + H*", "values": "as above"}, {"step": "Ru(cymene)(chd)* → Ru(cymene)* + chd*", "rev-vdW-DF2": [-0.77, 0.48, 8.1, 9.1, 9.8], "r²SCAN+rVV10": [-0.89, 0.54, 7.6, 8.6, 9.4], "optB88-vdW": [-0.81, 0.39, 9.1, 9.9, 10.5], "RPBE": [-1.01, 0.23, 10.9, 11.4, 11.7], "bonds_at_the_saddle": "Ru–C 3.18 Å", "log10_prefactor": 13.4}, {"step": "Ru(cymene)(chd)* → Ru(cyclo[C(CH(CH2)(CH3))CHCHC(CH3)CHCH])(chd)* + H*", "rev-vdW-DF2": [0.08, 0.7, 6.4, 7.4, 8.2], "r²SCAN+rVV10": [-0.01, 0.65, 6.8, 7.8, 8.5], "optB88-vdW": [0.16, 0.8, 5.3, 6.5, 7.4], "RPBE": [0.28, 1.01, 3.0, 4.6, 5.8], "bonds_at_the_saddle": "C–H 1.56 Å", "log10_prefactor": 13.5}, {"step": "Ru(cymene)(chd)* → Ru(cymene)(chd)(g)", "rev-vdW-DF2": [5.67, 5.67, -42.0, -31.3, -23.8], "r²SCAN+rVV10": [6.4, 6.4, -49.8, -37.7, -29.3], "optB88-vdW": [5.51, 5.51, -40.3, -29.9, -22.6], "RPBE": [2.05, 2.05, -3.5, 0.5, 3.3], "log10_prefactor": 18.5}], "O2*": [{"step": "O2* → 2 O*", "rev-vdW-DF2": [-3.57, 0.0, 13.0, 13.0, 13.0], "r²SCAN+rVV10": [-3.83, 0.02, 12.8, 12.9, 12.9], "optB88-vdW": [-3.57, 0.0, 13.0, 13.1, 13.1], "RPBE": [-3.41, 0.0, 13.0, 13.1, 13.1], "bonds_at_the_saddle": "O–O 1.51 Å", "log10_prefactor": 13.1}, {"step": "O2* → O2(g)", "rev-vdW-DF2": [2.83, 2.83, -13.4, -8.3, -4.7], "r²SCAN+rVV10": [2.8, 2.8, -13.1, -8.0, -4.4], "optB88-vdW": [2.86, 2.86, -13.8, -8.6, -4.9], "RPBE": [2.23, 2.23, -7.0, -3.0, -0.2], "log10_prefactor": 16.6}], "cymene*": [{"step": "cymene* → cyclo[C(CH(CH2)(CH3))CHCHC(CH3)CHCH]* + H*", "rev-vdW-DF2": [-0.39, 0.42, 9.8, 10.4, 10.8], "r²SCAN+rVV10": [-0.42, 0.48, 9.2, 9.9, 10.4], "optB88-vdW": [-0.37, 0.47, 9.3, 10.0, 10.4], "RPBE": [-0.42, 0.49, 9.1, 9.8, 10.3], "bonds_at_the_saddle": "C–H 1.52 Å", "log10_prefactor": 14.1}, {"step": "cymene* + O* → cyclo[C(CH(CH2)(CH3))CHCHC(CH3)CHCH]* + OH*", "rev-vdW-DF2": [0.0, 1.5, -1.7, 0.8, 2.6], "r²SCAN+rVV10": [0.01, 1.57, -2.4, 0.3, 2.1], "optB88-vdW": [0.0, 1.57, -2.4, 0.3, 2.2], "RPBE": [-0.08, 1.78, -4.6, -1.6, 0.6], "bonds_at_the_saddle": "C–H 1.52 Å, H–O 1.23 Å", "log10_prefactor": 14.1}, {"step": "cymene* → cymene(g)", "values": "as above"}], "chd*": [{"step": "chd* → cyclo[CH2CHCHCHCHCH]* + H*", "rev-vdW-DF2": [-0.41, 0.24, 11.3, 11.6, 11.7], "r²SCAN+rVV10": [-0.49, 0.23, 11.4, 11.6, 11.8], "optB88-vdW": [-0.36, 0.32, 10.4, 10.8, 11.1], "RPBE": [-0.31, 0.35, 10.1, 10.6, 10.9], "bonds_at_the_saddle": "C–H 1.44 Å", "log10_prefactor": 13.6}, {"step": "chd* → chd(g)", "rev-vdW-DF2": [3.05, 3.05, -14.5, -8.9, -5.0], "r²SCAN+rVV10": [3.44, 3.44, -18.6, -12.3, -7.9], "optB88-vdW": [2.97, 2.97, -13.6, -8.1, -4.4], "RPBE": [1.6, 1.6, 0.9, 3.8, 5.8], "log10_prefactor": 17.9}]}, "the_precursor_alone": {"about": "One dose and purge of the precursor on the clean face at 400 °C, in rev-vdW-DF2's simulation.", "gases_given_off_less_taken_up_per_nm2": {"H2(g)": 12, "Ru(cymene)(chd)(g)": -1.9, "C6H6(g)": 0.82, "cyclo[C(C(CH2)(CH3))CHCHC(CH3)CHCH](g)": 0.54}, "left_on_each_nm2": {"CCHCHCC*": 1.8, "CC(C)CHCHCC*": 0.95, "cyclo[C(C(C)(CH2))CCC(CH2)CHCH]*": 0.26, "cyclo[C(C)CCC(CC)CHCH]*": 0.17, "CHCHC*": 0.17}, "doubt": "For its gases to leave at 400 °C, the model's crowding has to weaken their binding: cyclo[C(C(CH2)(CH3))CHCHC(CH3)CHCH]'s by at least 1.2 eV. On a real face they may stay, or react in another way.", "one_of_its_routes": "Ru(cymene)(chd)(g) → Ru(s) + cyclo[C(C(CH2)(CH3))CHCHC(CH3)CHCH](g) + C6H6(g) + 2 H2(g)", "steps": [{"step": "Ru(cymene)(chd)(g) → Ru(cymene)(chd)*", "values": "as above"}, {"step": "Ru(cymene)(chd)* → Ru(cyclo[CH2CHCHCHCHCH])(cymene)* + H*", "values": "as above"}, {"step": "Ru(cyclo[CH2CHCHCHCHCH])(cymene)* → Ru(cymene)* + cyclo[CH2CHCHCHCHCH]*", "values": "as above"}, {"step": "Ru(cymene)* → Ru(cyclo[C(CH(CH2)(CH3))CHCHC(CH3)CHCH])* + H*", "rev-vdW-DF2": [-0.36, 0.41, 9.9, 10.4, 10.9], "r²SCAN+rVV10": [-0.4, 0.46, 9.4, 10.0, 10.5], "optB88-vdW": [-0.36, 0.45, 9.5, 10.1, 10.6], "RPBE": [-0.36, 0.31, 11.0, 11.3, 11.6], "bonds_at_the_saddle": "C–H 1.49 Å", "log10_prefactor": 14.0}, {"step": "Ru(cyclo[C(CH(CH2)(CH3))CHCHC(CH3)CHCH])* → Ru* + cyclo[C(CH(CH2)(CH3))CHCHC(CH3)CHCH]*", "rev-vdW-DF2": [0.18, 4.2, 5.9, 7.0], "r²SCAN+rVV10": [0.2, 1.01, 3.5, 5.2, 6.5], "optB88-vdW": [0.18, 1.02, 3.3, 5.1, 6.3], "RPBE": [0.03, 1.14, 2.0, 4.0, 5.4], "bonds_at_the_saddle": "Ru–C 3.01 Å", "log10_prefactor": 14.1}, {"step": "cyclo[C(CH(CH2)(CH3))CHCHC(CH3)CHCH]* → cyclo[C(C(CH2)(CH3))CHCHC(CH3)CHCH]* + H*", "rev-vdW-DF2": [-0.66, 0.33, 10.4, 10.8, 11.1], "r²SCAN+rVV10": [-0.75, 0.36, 10.0, 10.5, 10.8], "optB88-vdW": [-0.61, 0.44, 9.2, 9.8, 10.3], "RPBE": [-0.44, 0.65, 7.0, 8.0, 8.7], "bonds_at_the_saddle": "C–H 1.47 Å", "log10_prefactor": 13.7}, {"step": "cyclo[C(C(CH2)(CH3))CHCHC(CH3)CHCH]* → cyclo[C(C(CH2)(CH3))CHCHC(CH3)CHCH](g)", "rev-vdW-DF2": [4.01, 4.01, -22.7, -15.3, -10.1], "r²SCAN+rVV10": [4.55, 4.55, -28.5, -20.1, -14.2], "optB88-vdW": [3.84, 3.84, -20.9, -13.8, -8.8], "RPBE": [1.7, 1.7, 1.9, 5.0, 7.2], "log10_prefactor": 20.0}, {"step": "cyclo[CH2CHCHCHCHCH]* → C6H6* + H*", "values": "as above"}, {"step": "C6H6* → C6H6(g)", "values": "as above"}, {"step": "2 H* → H2*, with no saddle by assumption", "times": "2", "values": "as above"}, {"step": "H2* → H2(g)", "times": "2", "values": "as above"}, {"step": "Ru* → Ru(s)", "reaction_energy_eV": {"rev-vdW-DF2": -0.42, "r²SCAN+rVV10": -0.42, "optB88-vdW": -0.39, "RPBE": -0.36}}]}, "by_thermodynamics": {"about": "Each reactant's most favourable overall reaction by itself or with the film, whatever its rate, among the calculated solids and this network's gases, by rev-vdW-DF2's free energy at 300 °C.", "Ru(cymene)(chd)": {"reaction": "Ru(cymene)(chd)(g) → Ru(s) + 21/2 C(s) + 11/2 CH4(g)", "electronic energy, and free energy at 200, 300 and 400 °C with each gas at 1 bar, in eV": {"rev-vdW-DF2": [-5.54, -8.63, -9.2, -9.75], "r²SCAN+rVV10": [-5.69, -8.79, -9.35, -9.9], "optB88-vdW": [-5.72, -8.81, -9.38, -9.93], "RPBE": [-4.89, -7.99, -8.55, -9.1]}, "agreement": "The functionals agree on the sign at 300 °C, where they differ by up to 0.83 eV, or 9% of its mean size."}, "O2": {"reaction": "Ru(s) + O2(g) → RuO2(s)", "electronic energy, and free energy at 200, 300 and 400 °C with each gas at 1 bar, in eV": {"rev-vdW-DF2": [-3.52, -2.56, -2.37, -2.18], "r²SCAN+rVV10": [-3.73, -2.77, -2.58, -2.4], "optB88-vdW": [-3.79, -2.83, -2.64, -2.45], "RPBE": [-2.5, -1.54, -1.35, -1.16]}, "agreement": "The functionals agree on the sign at 300 °C, where they differ by up to 1.29 eV, or 58% of its mean size."}}, "decomposition_in_the_gas": {"method": "Single points in Gaussian bases in our DFT code, on PBE0-D3(BJ) structures, for the single steps that a search with the learned potential OrbMol-v2 found likeliest. Saddles have transition-state theory's rates, and bonds that break without one a ceiling, from rejoining at every collision. The rates are for 10 Pa of the vapour in 100 Pa of N2, and are forward ones alone, so less is lost where the products rejoin. Surfaces, chains and routes of several steps aren't counted, and can be far faster. Against 5 measured rates of silanes' and aluminium alkyls' eliminations at high pressure, the rates were off by a mean factor of 18.1 in ωB97M-V, 19.8 in PBE0-D3(BJ) and 86.0 in r²SCAN-D4. As free-energy barriers, in ωB97M-V, 8 differences between them of over 0.2 eV (0.68 on average) were 29% off, and 100% had the right sign. So ωB97M-V missed our pass mark (tenfold, with differences under 50% off and 85% right in sign). No transition metal's rate was checked, nor the slowing at low pressure. These rates aren't in the simulation.", "Ru(cymene)(chd)": {"fastest_at_400_°C": "Ru(cymene)(chd) → Ru(chd) + cymene", "doubts": ["A cyclic diene can pass its hydrogens to the metal and on to another ligand, or lose them as H2, in several steps, which the total lacks.", "Some of these results are doubtful; see the notes after them."], "log10 of a ceiling on the calculated channels' forward rate per second at 200, 300 and 400 °C": {"ωB97M-V": [-13.9, -7.8, -3.6], "PBE0-D3(BJ)": [-13.5, -7.5, -3.4], "r²SCAN-D4": [-11.9, -6.4, -2.5], "ωB97M(2)": [-17.7, -11.2, -6.6]}, "notes_on_the_results": {"doubts": ["ωB97M-V's energy of Ru(cymene)(chd) → Ru(chd) + cymene is 34 kJ/mol below CCSD(T)'s 356 (both electronic), so the main value is unsure.", "The energy of Ru(cymene)(chd) → Ru(chd) + cymene by ωB97M(2) lies 53 kJ/mol outside the other functionals' 318 to 325 (all electronic). Either side may be wrong."]}}, "O2": {"fastest_at_400_°C": "O2 → 2 O", "log10 of a ceiling on the calculated channels' forward rate per second at 200, 300 and 400 °C": {"ωB97M-V": [-48.3, -38.7, -32.0], "PBE0-D3(BJ)": [-49.1, -39.4, -32.5], "r²SCAN-D4": [-51.4, -41.2, -34.1], "ωB97M(2)": [-47.9, -38.4, -31.7], "CCSD(T)": [-45.8, -36.6, -30.2]}}}}, "simulated_growth": {"about": "Simulated every 25 °C. Growth is the metal's atoms a nm² in the last cycle, and counts from 0.15. That deposit may then still be changing, by tenfold or more. What one reactant deposits otherwise is named at about that share, and etching is a net loss of the metal. Such rates assume an endless supply of gas. Self-limited growth needn't be saturated, since the cycle may clear the residues that stop a reactant by itself. A window is where growth is self-limited, the metal's share of the deposit is within 9 at.% of the film's, the precursor doesn't go on depositing with its residues, and no foreign solid is named. One is named only if it's favoured at the end of every dose (in unlimited growth, of the precursor's), among the elements and the incomplete set of compounds, nearly all binary, that were calculated. The face also has to hold over one atom a nm² of each of its foreign elements, even if only in whole ligands, so a solid may be favoured within a window too. Of several, the one that gains most for each of its atoms is named, though another may be more stable. Where the cycles swing, and no solid passes that test in all of them, one that passes it in over half of them is named. Wherever growth passed those tests as self-limited, up to five cycles were also run with the precursor's dose 100 times as long, and likewise with that of any co-reactant with Al or Zn. The precursor's part of a deposit is its metal, and that co-reactant's is all the rest. Unless that part was then under 4.5 atoms a nm², or under 7.5 times the usual growth, whole runs followed with the dose 10 and 100 times as long, and one that swings gives its mean. A rise from one length to the next is steep if each usual dose's length adds over 0.15 atoms a nm², and over a quarter of the usual growth. Growth doesn't count as self-limited where that part passes 45 atoms a nm² (80 for the precursor on a metal, with a co-reactant of Si or B, or with one of Al or Zn where the precursor alone deposits under 0.15) with or after a steep rise, even if it then levels off. Where the hundredfold dose gave under 45, but over 13.5 and over 22.5 times the usual growth, a dose 1,000 times as long was run too, which counts only if its own rise is steep. All those runs start from the clean face, which a longer dose can poison sooner, so a rise can be missed. The amounts are given up to 400 °C, and not for the further runs. All four functionals put every checked deposition from a halide, a carbonyl or RuO4 too far uphill, by about half of its enthalpy's mean size, so a lack of growth, or etching, may be false even where they agree.", "doubt": "In the model all sites are alike, and each fragment and top has the best place that was found, so on this face every site can act as the step's edge, and the terraces have no paths of their own. As the precursor lands, a ligand already lets go of much of its hold on the metal, so its binding includes that, and its first barriers aren't those of the whole molecule. Whether a search finds such a form is partly chance, and can make similar precursors' binding differ by over 2 eV. The precursor's carbon has no sink in the model's main runs, so any that stays shuts the face, and limits the growth by assumption. A lack of deposition by the precursor alone, or a window's upper end, is therefore no sign that it's stable. In the other limit, if its carbon can also become graphite with no barrier, which may be too easy, the precursor alone first goes on depositing at 225 °C in rev-vdW-DF2. Only bare C atoms and chains become graphite, so any other fragments can jam the face, and delay that by over 100 K. RuO2 or RuO3 leaves as fast as its vapour pressure in the model allows at 550 to 650 °C in rev-vdW-DF2; 600 to 650 °C in r²SCAN+rVV10; 525 to 650 °C in optB88-vdW; 400 to 575 °C in RPBE. That rate is an upper bound, and the pressure can be several powers of ten off, so any etching, onset or end of growth there is unsure. Near or below the simulated amounts of O*, DFT's layers rebuild the face or react, so their saturation is unsure, and a real face may go on reacting.", "rev-vdW-DF2": {"°C": [100, 150, 250, 300, 350, 400], "Ru in a cycle": [0, 0, 0, 0.013, 0.073, 5.0, 690], "Ru from the precursor alone, with no sink for its carbon": [0.013, 0, 0, 0, 0, 0, 0], "Ru from the precursor alone, if its residues can form solids, and its carbon graphite, with no barrier": [0.015, 0, 0, 6.3, 9.8, 0.59, 5.2], "atoms a nm² in a cycle with longer doses of Ru(cymene)(chd)": {"325 °C, where a longer dose's amounts are still changing": {"times as long": [1, 10, 100], "Ru": [0.68, 11, 15]}, "350 °C": {"times as long": [1, 10, 100], "Ru": [5.0, 1200, 2400]}}, "still_changing_in_the_last_cycle": "325 °C", "earlier_cycles_that_did_grow_where_the_last_doesn't,_if_ten_or_more": {"275 °C": 37, "300 °C": 12}, "where_the_layer_swings_from_cycle_to_cycle_so_that_the_last_ones'_mean_is_given": "350 °C", "C left in broken ligands by its first dose": [16, 18, 21, 20, 20, 21, 20], "at_300_°C_where_the_cycles_give_no_growth": {"left_on_each_nm2": {"O*": 15, "CC(C)CHCHCC*": 2.7}, "most_limiting_step": "Ru(cymene)* → Ru(cyclo[C(CH(CH2)(CH3))CHCHC(CH3)CHCH])* + H*, in the dose and purge of Ru(cymene)(chd). Its barrier on the bare face is 0.41 eV. Made ten times faster both ways, it raises the growth a few cycles later from 0.072 to 0.4, the most of 12 tried that pile up no residue."}}, "r²SCAN+rVV10": {"°C": [100, 150, 250, 300, 350, 400], "Ru in a cycle": [0, 0, 0, 0, 0.088, 3.3, 3.9], "Ru from the precursor alone, with no sink for its carbon": [0.021, 0.026, 0, 0, 0, 0, 0], "Ru from the precursor alone, if its residues can form solids, and its carbon graphite, with no barrier": [0.021, 0, 0, 0.082, 1.8, 3.3, 5.5], "atoms a nm² in a cycle with longer doses of Ru(cymene)(chd)": {"325 °C, where a longer dose's amounts are still changing": {"times as long": [1, 10, 100], "Ru": [3.9, 6.7, 24]}, "350 °C, where a longer dose's amounts are still changing": {"times as long": [1, 10, 100], "Ru": [3.3, 8.4, 22]}, "375 °C": {"times as long": [1, 10, 100], "Ru": [4.0, 160, 810]}, "400 °C": {"times as long": [1, 10, 100], "Ru": [3.9, 400, 1100]}}, "still_changing_in_the_last_cycle": "325 to 350 °C", "earlier_cycles_that_did_grow_where_the_last_doesn't,_if_ten_or_more": {"300 °C": 10}, "C left in broken ligands by its first dose": [16, 17, 21, 21, 20, 20, 20], "at_300_°C_where_the_cycles_give_no_growth": {"left_on_each_nm2": {"O*": 15, "CC(C)CHCHCC*": 1.4, "cyclo[C(C)CCC(CC)CHCH]*": 1.2, "CHCHC*": 0.067}, "most_limiting_step": "Ru(cymene)* → Ru(cyclo[C(CH(CH2)(CH3))CHCHC(CH3)CHCH])* + H*, in the dose and purge of Ru(cymene)(chd). Its barrier on the bare face is 0.46 eV. Made ten times faster both ways, it raises the growth a few cycles later from 0.088 to 0.59, the most of 12 tried that pile up no residue."}}, "optB88-vdW": {"°C": [100, 150, 250, 300, 350, 400], "Ru in a cycle": [0, 0, 0, 0.036, 140, 3700, 6300], "Ru from the precursor alone, with no sink for its carbon": [0.022, 0, 34, 8.8, 0, 0, 0], "Ru from the precursor alone, if its residues can form solids, and its carbon graphite, with no barrier": [0.025, 0, 18, 150, 11000], "atoms a nm² in a cycle with longer doses of Ru(cymene)(chd)": {"325 °C": {"times as long": [1, 10, 100], "Ru": [29, 7800, 27000]}}, "still_changing_in_the_last_cycle": "250 to 300 °C", "earlier_cycles_that_did_grow_where_the_last_doesn't,_if_ten_or_more": {"275 °C": 28}, "C left in broken ligands by its first dose": [16, 16, 16, 17, 19, 20, 20], "at_275_°C_where_the_cycles_give_no_growth": {"left_on_each_nm2": {"O*": 18, "CC(C)CHCHCC*": 1.9, "cyclo[C(C)CCC(CC)CHCH]*": 0.76}, "most_limiting_step": "Ru(cymene)* → Ru(cyclo[C(CH(CH2)(CH3))CHCHC(CH3)CHCH])* + H*, in the dose and purge of Ru(cymene)(chd). Its barrier on the bare face is 0.45 eV. Made ten times faster both ways, it raises the growth a few cycles later from 0.015 to 0.066, the most of 16 tried that pile up no residue."}}, "RPBE": {"°C": [100, 150, 250, 300, 350, 400], "Ru in a cycle": [0, -0.013, -0.17, 13000, 49000, 46000, 20000], "Ru from the precursor alone, with no sink for its carbon": [0.094, 1.9, 45, 580, 500, 32, 10], "Ru from the precursor alone, if its residues can form solids, and its carbon graphite, with no barrier": [0.088, 6.3, 180, 3800, 31000, 93000, 74000], "C left in broken ligands by its first dose": [14, 8.3, 7.2, 6.5, 6.2, 8.5, 12], "at_175_°C_where_the_cycles_give_no_growth": {"left_on_each_nm2": {"O*": 13, "RuO(cymene)*": 1.1, "CC(C)CHCHCC*": 0.66, "cyclo[C(C)CCC(CC)CHCH]*": 0.1}}}, "rev-vdW-DF2, if every adsorbate crowds every other": {"50 to 425 °C": "no growth of Ru, with solid RuO2 favoured", "450 °C": "etching, with solid RuO2 favoured", "475 to 525 °C": "etching", "550 °C": "unlimited growth, with solid C favoured", "575 to 650 °C": "etching"}}, "one_simulated_cycle": {"about": "The mean of the last 28 of the 100 cycles, which swing, of rev-vdW-DF2's simulation at 350 °C, on each nm². Only the largest amounts are given.", "doses": [{"dose": "Ru(cymene)(chd)", "gases_given_off_less_taken_up": {"H2(g)": 14, "Ru(cymene)(chd)(g)": -5.0, "C6H6(g)": 3.8, "cymene(g)": 3.6, "CO(g)": 2.6, "CO2(g)": 2.6, "H2O(g)": 1.8}, "left_after_its_purge": {"O*": 2.6, "C2*": 2.5, "CC(C)CHCHCC*": 1.3, "cyclo[C(C)CCC(CC)CHCH]*": 0.14, "CHCHC*": 0.074}}, {"dose": "O2", "gases_given_off_less_taken_up": {"O2(g)": -20, "CO2(g)": 14, "H2O(g)": 1.3, "H2(g)": 0.0087}, "left_after_its_purge": {"O*": 12, "CC(C)CHCHCC*": 0.14}}]}, "simulated_window_up_to_400_°C": {"rev-vdW-DF2": "none", "r²SCAN+rVV10": "325 to 350 °C", "optB88-vdW": "none", "RPBE": "none", "agreement": "The functionals disagree on whether there is one.", "rev-vdW-DF2, if every adsorbate crowds every other": "none", "what the precursor's own deposition leaves of each window if its carbon can also become graphite with no barrier": {"r²SCAN+rVV10": "none"}, "solids_within_a_cycle": "At 350 °C, in most or all of the last cycles, rev-vdW-DF2 favours solid C after Ru(cymene)(chd), by 0.05 eV an atom; and RuO2 after O2, by 0.64 eV an atom. The model keeps such atoms on top, for another dose to remove, so a real film may be less pure, or that solid.", "self-limited growth, without the window's other conditions": {"rev-vdW-DF2": "325 °C", "r²SCAN+rVV10": "325 to 350 °C", "optB88-vdW": "none", "RPBE": "none"}}}